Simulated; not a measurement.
{"formula": "CdSe2O5", "space_group": "C2/c", "property": "relaxed structure and formation energy", "method": {"name": "r²SCAN", "program": "dft", "known_error": "On oxides and halides in our tests, it missed measured formation enthalpies by 0.07 eV per atom and volumes by 1% on average. Its competing phases and elements may have used any of our builds. Put on one zero, their energies agreed within 0.13 meV per atom in nine of ten, but about one magnetic run in fifty ended in another state."}, "notes": ["The hull is built from a list of measured and predicted phases of these elements, in the same method. Most of those were relaxed by a learned potential and then loosely by DFT, which in a few left the potential's cell as it was.", "A label such as O1 counts that element's sites, in the structure's order.", "The formation energy is relative to hcp Cd, trigonal Se and O₂ molecules.", "Our list of phases has no other structure of this formula, so none was compared.", "The gap in r²SCAN is typically 20 to 30% too narrow, by our tests."], "caution": "Some of these results are doubtful; see the notes after them.", "values": {"formation_energy_eV_per_atom": -0.975, "energy_above_hull_meV_per_atom": 0, "cohesive_energy_eV_per_atom": 3.52, "band_gap_eV": 3.58, "gap_is_direct": false, "least_direct_gap_eV": 3.74, "density_g_per_cm3": 4.79, "volume_Å3_per_atom": 15.19, "magnetic_order": "none", "dimensions_of_bonding": 3, "is_polar": false, "nearest_neighbours_Å": {"Se–O": 1.66, "Cd–O": 2.27}, "neighbours": {"Cd": "6 O (2 at 2.27, 2 at 2.29 and 2 at 2.32 Å) [CdO₆ octahedron, angles 77 to 97°]", "Se": "3 O (1 at 1.66, 1 at 1.68 and 1 at 1.83 Å) [SeO₃ trigonal pyramid]", "O1": "2 Se at 1.83 Å (138° apart)", "O2": "1 Se at 1.68 Å and 2 Cd at 2.29 and 2.32 Å", "O3": "1 Se at 1.66 Å and 1 Cd at 2.27 Å (Se–O–Cd 126°)"}, "shortest_distances_of_other_pairs_Å": {"Cd–Cd": 3.62}, "lowest_mixture_of_other_formulas": [{"formula": "CdSeO3", "space_group": "Pnma", "share_of_atoms": 0.625, "formation_energy_eV_per_atom": -1.119, "structure_is_from": "the Materials Project"}, {"formula": "SeO2", "space_group": "P4_2/mbc", "share_of_atoms": 0.375, "formation_energy_eV_per_atom": -0.705, "structure_is_from": "the Materials Project"}], "energy_above_that_mixture_meV_per_atom": -11}, "measured": ["Measured at 298 K: a = 8.024 Å, b = 11.319 Å, c = 6.020 Å and β = 119.38° (Valkonen, Acta Crystallographica C, 1994; COD 2010004). The relaxed volume is 2.0% larger. In the measured cell, the relaxed fractional coordinates put every atom within 0.05 Å of its measured place.", "Measured on CdSe2O5 (phase not stated): formation enthalpy -828 kJ/mol (298.15 K).", "Measured on CdSe2O5 (phase not stated): formation enthalpy -827.7 kJ/mol (298 K, approximate, derived from dissolution enthalpy, acid solution calorimetry).", "Measured: volume 14.89 Å³/atom (298 K, diffraction)."], "structure": {"cell": {"a": 8.116, "b": 11.36, "c": 6.063, "beta": 119.63}, "sites": [["Cd", "4e", 0, 0.0869, 0.25], ["Se", "8f", 0.1449, 0.3576, 0.1197], ["O", "4e", 0, 0.4149, 0.25], ["O", "8f", 0.1596, 0.0657, 0.6826], ["O", "8f", 0.2002, 0.2212, 0.2302]], "relaxed_in": "r²SCAN", "before_relaxation": {"source": "a measured one from the Crystallography Open Database", "space_group": "C2/c", "cell": {"a": 8.024, "b": 11.319, "c": 6.02, "beta": 119.38}, "sites": [["Cd", "4e", 0, 0.0887, 0.25], ["Se", "8f", 0.1444, 0.3595, 0.1186], ["O", "4e", 0, 0.4135, 0.25], ["O", "8f", 0.1604, 0.0647, 0.6825], ["O", "8f", 0.1978, 0.2226, 0.2229]]}}, "notes_on_the_results": {"notes": ["A learned potential took the relaxation's first steps, and DFT finished it. Its relaxation looked for no distortion of lower symmetry, except any that an order of spins or orbitals brings. A separate calculation of its harmonic phonons, in the same method, gave an imaginary mode. That may mean that the crystal would distort at 0 K. These values are for the structure as given.", "Through its 6 O, Cd shares edges with 2 Cd, and corners with 6 Se. Through its 3 O, Se shares corners with 3 Cd and 1 Se (Se–O–Se 138°).", "The relaxed crystal is itself among the listed phases, one from the Materials Project, and the Materials Project or the COD lists a sample in its space group.", "No moments survive from a start with parallel spins.", "The band gap is indirect, from a point near k = (0.45, 0.03, 0.15) to Γ. The least direct gap lies at a point near k = (0.29, 0, 0.15). Here k is in the reciprocal axes of the conventional cell."]}, "run_times": {"relaxation_and_ground_state": ["r²SCAN single point (16 atoms, 45 k-points, spin-polarised): 15 s on 4 vCPUs (AMD EPYC).", "r²SCAN single point (16 atoms, 160 k-points): 12 s on 16 vCPUs (AMD EPYC).", "r²SCAN relaxation (16 atoms, 45 k-points, 7 steps): 8 s on 16 vCPUs (AMD EPYC).", "r²SCAN single point with band energies, 2 runs (16 atoms, 45 k-points): 7 s (bands at 49 k-points) and 12 s (bands at 98 k-points) on 16 vCPUs (AMD EPYC).", "r²SCAN single point with band energies (16 atoms, 45 k-points, bands at 34 k-points): 13 s on 4 vCPUs (AMD EPYC).", "Together these used 12 vCPU-minutes."]}}